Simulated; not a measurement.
{"formula": "C8H24FeN2Se10Sn4", "space_group": "I-4", "property": "electric field gradients and quadrupole couplings", "method": {"name": "r²SCAN+rVV10", "program": "dft", "known_error": "In our tests on 74 crystals, none a known magnet or with a U, 83 quadrupole couplings lay typically 10% from the measured ones, but small ones can be far off, and in four salts with nearly degenerate d orbitals Fe's Mössbauer splittings were mostly 1.6 to 3 times too large."}, "notes": ["The gradients are for atoms at rest. Vzz is the tensor's principal value of largest size. A coupling is the size of eQVzz/h, for the isotope's tabulated quadrupole moment Q (Stone, IAEA, INDC(NDS)-0833, 2021). A site's number counts its element's sites in the structure's order.", "Spin–orbit coupling is left out, which can move the gradients at and beside Sn. In our tests it moved some heavy elements' by next to nothing, and Bi's in Bi₂Se₃ by over half.", "The gradients are those of the magnetic state, whose order, uneven filling of the orbitals or slight distortion can give a site a gradient or an asymmetry that the structure's symmetry forbids. Where it makes a site's atoms differ, the largest is given. An NQR line leaves out the hyperfine field of that order, which would split it.", "Our tests had no ²H, and no ¹⁴N in a molecule. Where water or a CH₃, NH₃ or NH₄ group turns, a measured coupling is an average, and can be far smaller.", "The remaining notes are on the crystal's structure and ground state.", "Without a U, the gap in r²SCAN+rVV10 of a compound with moments on an open d shell can be several times too narrow.", "r²SCAN+rVV10 can choose the wrong magnetic order, or give one to a crystal that really has none."], "caution": "The crystal's structure or ground state is in some doubt; see the notes after the results.", "values": {"sites": {"N1": {"Vzz_1e21_V_per_m2": -0.048, "asymmetry": 0.0, "Vzz_axis": "along c", "isotope": "14N", "quadrupole_coupling_size_MHz": 0.024, "highest_NQR_line_MHz": 0.018}, "N2": {"Vzz_1e21_V_per_m2": 0.057, "asymmetry": 0.0, "Vzz_axis": "along c", "isotope": "14N", "quadrupole_coupling_size_MHz": 0.028, "highest_NQR_line_MHz": 0.021}, "H1": {"Vzz_1e21_V_per_m2": 2.73, "asymmetry": 0.1, "isotope": "2H", "quadrupole_coupling_size_MHz": 0.188, "highest_NQR_line_MHz": 0.146}, "H2": {"Vzz_1e21_V_per_m2": 2.63, "asymmetry": 0.1, "isotope": "2H", "quadrupole_coupling_size_MHz": 0.182, "highest_NQR_line_MHz": 0.141}, "H3": {"Vzz_1e21_V_per_m2": 2.67, "asymmetry": 0.09, "isotope": "2H", "quadrupole_coupling_size_MHz": 0.184, "highest_NQR_line_MHz": 0.143}, "H4": {"Vzz_1e21_V_per_m2": 2.66, "asymmetry": 0.1, "isotope": "2H", "quadrupole_coupling_size_MHz": 0.184, "highest_NQR_line_MHz": 0.142}, "H5": {"Vzz_1e21_V_per_m2": 2.66, "asymmetry": 0.09, "isotope": "2H", "quadrupole_coupling_size_MHz": 0.184, "highest_NQR_line_MHz": 0.142}, "H6": {"Vzz_1e21_V_per_m2": 2.69, "asymmetry": 0.1, "isotope": "2H", "quadrupole_coupling_size_MHz": 0.186, "highest_NQR_line_MHz": 0.144}, "Fe": {"Vzz_1e21_V_per_m2": 17.3, "asymmetry": 0.0}, "Sn": {"Vzz_1e21_V_per_m2": -6.96, "asymmetry": 0.29}, "C1": {"Vzz_1e21_V_per_m2": 4.11, "asymmetry": 0.03}, "C2": {"Vzz_1e21_V_per_m2": 4.16, "asymmetry": 0.05}, "Se1": {"Vzz_1e21_V_per_m2": -38.4, "asymmetry": 0.34}, "Se2": {"Vzz_1e21_V_per_m2": -36.1, "asymmetry": 0.31}, "Se3": {"Vzz_1e21_V_per_m2": 35.9, "asymmetry": 0.26}}}, "structure": {"cell": {"a": 9.816, "c": 15.344}, "sites": [["N", "2a", 0, 0, 0], ["N", "2c", 0, 0.5, 0.25], ["H", "8g", 0.0226, 0.15, 0.0963], ["H", "8g", 0.0557, 0.3624, 0.1519], ["H", "8g", 0.0527, 0.7066, 0.2354], ["H", "8g", 0.0649, 0.1384, 0.9029], ["H", "8g", 0.0944, 0.378, 0.3454], ["H", "8g", 0.1021, 0.8118, 0.0143], ["Fe", "2b", 0, 0, 0.5], ["Sn", "8g", 0.0793, 0.3097, 0.6563], ["C", "8g", 0.0324, 0.6194, 0.1934], ["C", "8g", 0.0593, 0.8906, 0.0562], ["Se", "4f", 0, 0.5, 0.5538], ["Se", "8g", 0.1153, 0.7811, 0.7489], ["Se", "8g", 0.118, 0.8165, 0.4266]], "relaxed_in": "r²SCAN+rVV10", "starting_structure": "a measured one from the Crystallography Open Database"}, "ground_state": {"method": "r²SCAN+rVV10", "program": "dft", "energy_above_hull_meV_per_atom": 79, "magnetic_order": "ferromagnetic", "kind_of_order_is_decided_in_this_method": false}, "notes_on_the_results": {"notes": ["By Löwdin's projections, N1's p orbital along the axis of Vzz holds 1.22 electrons, and the two across it 1.22 each on average; N2's p orbital along the axis of Vzz holds 1.22 electrons, and the two across it 1.22 each on average. These counts move charge from anions to cations, so they compare only between sites with like neighbours, and to about 0.03 electron. In our tests an imbalance of under 0.2 electron followed the gradient poorly.", "The remaining notes are on the crystal's structure and ground state.", "The magnetic order is undecided, since the lowest states are too close to rank with confidence. The spins lie 9.8 Å or more apart and hardly couple, so they would be paramagnetic at all but the lowest temperatures."]}, "run_times": {"this_property": ["r²SCAN+rVV10 single point with electric field gradients (49 atoms, 4×4×4 k-mesh, spin-polarised): 1.8 min on 16 vCPUs (AMD EPYC).", "r²SCAN+rVV10 single point (49 atoms, 4×4×4 k-mesh, spin-polarised): 2.1 min on 16 vCPUs (AMD EPYC).", "Together these used 63 vCPU-minutes."]}}